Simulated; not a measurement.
{"fragment": "Ru(EtCp)2", "formula": "RuC14H18", "covered_by": "CO*, 6 in the cell, or 3.8 a nm²", "abbreviations": {"EtCp": "ethylcyclopentadienyl, C7H9"}, "face": "Ru(0001)", "about": "Part of a network of reactions for the thermal atomic layer deposition of Ru on itself. The slab was cut from the crystal at rev-vdW-DF2's lattice (a = 2.711, c = 4.276 Å), and is 6.4 Å thick, with its lowest 50% of atoms held. In rev-vdW-DF2's tests of this slab with Cl, CO and an adatom, a finer k-mesh than the energies' moved an energy of adsorption by up to 0.01 eV (0.5%), a wider cell (where the site was the same) by 0.01 eV (0.6%), and more held layers by 0.07 eV (3.3%), where the percentages are of those energies' mean size.", "method": "Plane-wave PAW DFT in our DFT code. rev-vdW-DF2 made the structures and vibrations, from starts that learned potentials proposed, and r²SCAN+rVV10, optB88-vdW and RPBE are single points on those structures. optB88-vdW is close kin to rev-vdW-DF2, so their agreement shows little. RPBE has no dispersion, so it binds large fragments too weakly, to the slab and to each other. A star marks what is adsorbed. Energies are electronic, with no zero-point energy unless they say so. PET-MAD ran with D3 dispersion. The slab is Ru100, with its lowest 50 atoms held, in a cell of 1.59 nm² by 27.5 Å, with a dipole correction. Its k-mesh is 2×2 shifted for structures and 3×3 shifted for energies, which are extrapolated from a Gaussian smearing of 0.2 eV. Each energy had a search for lower electronic states. rev-vdW-DF2's also tested for a magnet, and the other methods have spin only where it found one. In a bond or a structure the slab's atoms are marked (s) and the layer's (l), and z is from the slab's highest atom under the layer alone. Atoms count as bonded within 1.22 times the sum of their covalent radii plus 0.1 Å, and hollows of different stacking aren't told apart. Wavenumbers are with the slab held still, so by the reduced mass the stretch of a bond to one of its atoms is too low, by up to about half where that atom is much the lighter. The layer is held still too, so the stretch of a heavy atom's bond to one of its light atoms can be several times too low. The layer's copies are spectators, and whatever the equation names is added to them. Every structure has that same count, which stay whole on the slab but are arranged anew, and its energy is taken against the layer alone, as its own search arranged it, which needn't be the lowest way. What is added can squeeze the spectators into the rest of a small cell, which can cost more than on a wide face at this coverage. Only a metal atom that is added, bare or in a complex, may bond to spectators, and not if one of its ligands is their like. Any other bond to one counts as another species, and so as another step. Whether such a layer would form, or last at a process's temperature, isn't tested here.", "the_layer_alone_in_rev-vdW-DF2": {"copies_by_their_bonds": {"C to 1 Ru": 6}}, "known_errors": ["Against 9 binding energies of H, O and small molecules on Ru, Rh and Ir, derived from measurements, the mean absolute error was 0.33 eV (29% of the mean size) in rev-vdW-DF2, 0.49 (43%) in r²SCAN+rVV10, 0.33 (29%) in optB88-vdW and 0.29 (25%) in RPBE. In rev-vdW-DF2, all of them were too strong. RPBE's error is mostly that of NH₃ and two alkanes, which it binds too weakly or not at all. In rev-vdW-DF2, 7 differences between them of over 0.2 eV (0.61 on average) were 25% off, and 100% had the right sign. So rev-vdW-DF2 missed our pass mark (0.2 eV and 25%, with differences under 50% off and 85% right in sign). Trends between faces are barely tested. No measured case had a halogen, a precursor or a large ligand, or was on Mo or a compound.", "In all 26 whole reactions that were checked against tabulated enthalpies (of metal halides, carbonyls and RuO₄), all four methods put the way from the gaseous precursor to the film too far uphill, by a mean 1.6 to 1.9 eV a molecule (47% to 57% of the mean size). Their spread doesn't show this error, and how it's shared among the steps is unknown.", "That check is of clean faces. Among spectators only two values were checked, water's binding among O on Ru and CO's barrier to burning among O on Rh (with 0.44 of a layer, against the measured 0.5), and the mean absolute error was 0.18 eV (20% of the mean size) in rev-vdW-DF2, 0.33 (37%) in r²SCAN+rVV10, 0.18 (21%) in optB88-vdW and 0.27 (30%) in RPBE. These are too few for a pass.", "A lower arrangement may exist. A fragment that is no step's reactant has seldom had such a start.", "Of 161 random states and tops on covered faces, a search twice as long from another seed found one lower by over 0.1 eV for 29 (18%), by 1.12 eV at most, and only a higher one for 25. It found one for 1 of the 2 that had none.", "In 14 random cases with no spin in the narrower cells, VASP's r²SCAN+rVV10 gave the saddles' heights over their two ends within 0.008 eV of this program's on average (1.0% of their mean size), and 0.04 eV at worst."], "search": "The learned potential PET-MAD relaxed 56 starts, and then 32 changes to the lowest. The starts brought the free molecule down onto the layer or into a hole in it, or took its poses from the clean face, so a lower form may lie behind a barrier. Another learned potential relaxed the lowest again. DFT relaxed 5 of the proposed structures.", "reaction": "Ru(EtCp)2(g) → Ru(EtCp)2*", "its_energy_eV": {"covered": {"rev-vdW-DF2": -1.79, "r²SCAN+rVV10": -2.12, "optB88-vdW": -1.81, "RPBE": 0.57, "range": "2.69 eV, 171% of their mean size (0.33 eV without RPBE)", "signs": "differ, but only by RPBE's"}, "clean": {"rev-vdW-DF2": -1.45, "r²SCAN+rVV10": -1.83, "optB88-vdW": -1.45, "RPBE": 0.58}}, "rise_from_the_clean_face_eV": {"rev-vdW-DF2": -0.33, "r²SCAN+rVV10": -0.29, "optB88-vdW": -0.36, "RPBE": 0.0, "range": "0.36 eV, 147% of their mean size (0.07 eV without RPBE)", "signs": "too near zero to tell"}, "in_rev-vdW-DF2": {"bonded": "C to 1 Ru (×3)", "bonded_on_the_clean_face": "C to 1 Ru (×3); H to 1 Ru", "bonds_to_the_slab_Å": {"C28–Ru(s)": [2.35], "C30–Ru(s)": [2.46], "C32–Ru(s)": [2.36]}, "own_bonds_Å": {"C2–C6": 1.53, "Ru1–C9": 2.2, "C6–C9": 1.5, "Ru1–C10": 2.17, "C9–C10": 1.44, "Ru1–C12": 2.17, "C10–C12": 1.44, "Ru1–C14": 2.18, "C12–C14": 1.43, "Ru1–C16": 2.19, "C9–C16": 1.44, "C14–C16": 1.43, "C18–C22": 1.52, "Ru1–C25": 2.2, "C22–C25": 1.49, "Ru1–C26": 2.2, "C25–C26": 1.44, "Ru1–C28": 2.19, "C26–C28": 1.45, "Ru1–C30": 2.21, "C28–C30": 1.49, "Ru1–C32": 2.21, "C25–C32": 1.46, "C30–C32": 1.48}, "bader_charge_e": 0.24, "bader_charges_e": {"Ru1": 0.65, "C2": 0.04, "C6": 0.07, "C9": -0.07, "C10": -0.11, "C12": -0.1, "C14": -0.09, "C16": -0.11, "C18": 0.03, "C22": 0.06, "C25": -0.08, "C26": -0.12, "C28": -0.22, "C30": -0.24, "C32": -0.21}, "work_function_eV": {"the_layer_alone": 5.92, "with_it": 4.58}, "wavenumbers_cm-1": "35 42 56 63 70 72 79 93 99 133 136 174 192 225 236 260 269 338 360 376 394 413 415 454 455 517 539 581 590 606 623 727 735 756 767 778 814 822 834 841 853 865 890 894 896 912 961 971 975 1012 1014 1035 1043 1045 1045 1048 1059 1138 1146 1194 1214 1220 1238 1250 1262 1284 1302 1336 1348 1363 1363 1369 1374 1384 1422 1423 1442 1446 1451 1455 1458 2654 2687 2912 2947 2951 2959 2970 3008 3016 3039 3042 3082 3094 3129 3135 3136 3141 3150", "to_the_nearest_spectators_Å": ["H29–O(l) 2.31", "H20–O(l) 2.62", "H19–O(l) 2.64"], "structure_Å": "Ru1 0.00 0.00 4.05; C2 -2.29 -2.75 5.52; H3 -1.72 -2.97 4.60; H4 -3.19 -3.37 5.49; H5 -1.68 -3.08 6.38; C6 -2.65 -1.27 5.60; H7 -3.31 -0.99 4.77; H8 -3.24 -1.10 6.52; C9 -1.48 -0.34 5.64; C10 -0.15 -0.63 6.12; H11 0.20 -1.59 6.48; C12 0.64 0.57 6.04; H13 1.68 0.67 6.32; C14 -0.20 1.61 5.51; H15 0.11 2.63 5.29; C16 -1.49 1.05 5.26; H17 -2.35 1.57 4.84; C18 2.42 -3.12 4.12; H19 2.57 -4.16 4.42; H20 3.34 -2.78 3.62; H21 2.29 -2.51 5.03; C22 1.21 -2.99 3.21; H23 0.32 -3.47 3.65; H24 1.40 -3.57 2.27; C25 0.87 -1.60 2.81; C26 1.73 -0.45 2.77; H27 2.76 -0.43 3.12; C28 1.02 0.69 2.24; H29 1.32 1.73 2.37; C30 -0.35 0.23 1.88; H31 -1.25 0.92 1.92; C32 -0.42 -1.20 2.24; H33 -1.34 -1.78 2.33; Ru(s) 1.14 0.93 -0.10; Ru(s) -1.59 0.98 -0.11; Ru(s) -0.25 -1.41 -0.10; O(l) 1.14 4.02 2.51; O(l) 5.36 -1.22 3.04; O(l) 2.45 -6.41 3.04"}, "run_times": ["a search for a fragment's layers with the learned potential PET-MAD (162 atoms): 6,387 s on 16 vCPUs (Intel Xeon).", "anneals by molecular dynamics, and relaxations with a learned potential, and not DFT (112 atoms): 91 s on one shared H100.", "relaxations with a learned potential, and not DFT, 2 runs (112 to 145 atoms): 1 to 3 s each on one shared H100.", "rev-vdW-DF2 relaxation of a slab in our DFT code, 9 runs (112 to 145 atoms): 231 to 2,072 s each on 16 vCPUs (AMD EPYC, Intel Xeon).", "rev-vdW-DF2 single point on a slab in our DFT code, with a search for lower electronic states, 5 runs (112 to 145 atoms): 101 to 3,673 s each on 16 vCPUs (AMD EPYC, Intel Xeon).", "a search for a fragment's poses with the learned potential PET-MAD (133 atoms): 593 s on 16 vCPUs (AMD EPYC).", "a search for a fragment's poses among spectators with the learned potential PET-MAD (145 atoms): 878 s on 16 vCPUs (Intel Xeon).", "r²SCAN+rVV10 single point on a slab in our DFT code, with a search for lower electronic states, 2 runs (112 to 145 atoms): 437 to 564 s each on 16 vCPUs (AMD EPYC, Intel Xeon).", "optB88-vdW single point on a slab in our DFT code, with a search for lower electronic states, 2 runs (112 to 145 atoms): 188 to 270 s each on 16 vCPUs (AMD EPYC, Intel Xeon).", "RPBE single point on a slab in our DFT code, with a search for lower electronic states, 2 runs (112 to 145 atoms): 74 to 491 s each on 16 vCPUs (AMD EPYC, Intel Xeon).", "rev-vdW-DF2 force constants of an adsorbate by finite differences in our DFT code, 6 runs (145 atoms): 1,699 to 6,402 s each on 16 vCPUs (AMD EPYC, Intel Xeon)."]}